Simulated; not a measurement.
{"formula": "Ag3TaTe4", "space_group": "P-43m", "property": "Seebeck coefficient against doping and temperature", "of": {"carriers": "holes"}, "method": {"name": "Boltzmann equation at a constant relaxation time, on HSE06's bands with spin–orbit coupling, as our own script fitted them to its levels and r²SCAN's", "program": "The DFT code and BoltzTraP2 26.3.1", "known_error": "In our only tests with gaps over 1 eV in r²SCAN, on three oxides and TiCoSb, whose gaps reach 2.2 eV, it fell short of all 14 measured coefficients, typically by a third."}, "notes": ["BoltzTraP2 interpolated the bands from 247 k-points that symmetry leaves distinct, and misses further points near the edges by about 2 meV.", "Each mass is that of one parabolic band with as many holes and the same conductivity or Seebeck coefficient.", "While one sign of carrier conducts, the coefficient depends on how the relaxation time changes with energy, and not on its length. The second set of values has scattering in proportion to the density of states, which in doped crystals missed measurements by more, nearly always falling short, and sometimes had the wrong sign.", "Doping only moves the Fermi level in the static crystal's bands, which is crude at 10²¹ per cm³. Phonon drag and polarons are left out, and whether the crystal can be so doped or so heated isn't calculated.", "The remaining notes are on the crystal's structure and ground state.", "r²SCAN+rVV10 puts Cu's and Ag's filled d levels too high, so such a compound's gap is typically 0.6 to 1.1 eV too narrow, and can close.", "With spin–orbit coupling a gap in r²SCAN+rVV10 is usually too narrow, so it needn't be nearer the real one than the gap without."], "caution": "Some of these results are doubtful; see the notes after them.", "values": {"net_doping_per_cm3": [1e+18, 1e+19, 1e+20, 1e+21], "seebeck_coefficient_microvolt_per_K": {"300 K": [466, 272, 113, 40], "600 K": [575, 378, 198, 73], "900 K": [642, 444, 255, 100]}, "seebeck_coefficient_with_scattering_by_density_of_states_microvolt_per_K": {"300 K": [409, 216, 59, 11], "600 K": [499, 302, 122, 21], "900 K": [558, 361, 172, 36]}, "conductivity_over_relaxation_time_1e18_per_ohm_m_s": {"300 K": [0.055, 0.54, 5.0, 36], "600 K": [0.048, 0.48, 4.6, 34], "900 K": [0.042, 0.42, 4.0, 31]}, "undoped_seebeck_coefficient_microvolt_per_K": {"900 K": 517}, "undoped_seebeck_coefficient_with_scattering_by_density_of_states_microvolt_per_K": {"900 K": 868}, "undoped_conductivity_over_relaxation_time_1e18_per_ohm_m_s": {"900 K": 0.00021}, "undoped_carriers_of_each_sign_per_cm3": {"900 K": 3800000000000000.0}, "fermi_level_below_the_valence_band_top_eV": {"300 K": [-0.08, -0.01, 0.08, 0.3], "600 K": [-0.21, -0.09, 0.05, 0.28], "900 K": [-0.38, -0.2, -0.01, 0.26]}, "conductivity_mass_in_electron_masses": {"300 K": [0.52, 0.52, 0.56, 0.78], "600 K": [0.58, 0.59, 0.62, 0.83], "900 K": [0.67, 0.67, 0.7, 0.91]}, "seebeck_mass_in_electron_masses": {"300 K": [0.81, 0.81, 0.9, 1.3], "600 K": [0.94, 0.95, 1.0, 1.3], "900 K": [1.1, 1.1, 1.1, 1.2]}, "highest_power_factor_over_relaxation_time_1e10_W_per_m_K2_s": {"300 K": 6.6, "600 K": 21, "900 K": 35}, "doping_at_that_power_factor_per_cm3": {"300 K": 4e+20, "600 K": 4e+20, "900 K": 5e+20}, "seebeck_coefficient_at_that_power_factor_microvolt_per_K": {"300 K": 64, "600 K": 116, "900 K": 146}, "with_a_coefficient_of_at_least_100_microvolt_per_K": {"highest_power_factor_over_relaxation_time_1e10_W_per_m_K2_s": {"300 K": 6.4}, "doping_at_that_power_factor_per_cm3": {"300 K": 1e+20}, "seebeck_coefficient_at_that_power_factor_microvolt_per_K": {"300 K": 100}}, "gap_of_these_bands_eV": 1.75}, "structure": {"cell": {"a": 6.352}, "sites": [["Ag", "3c", 0, 0.5, 0.5], ["Ta", "1b", 0.5, 0.5, 0.5], ["Te", "4e", 0.2548, 0.2548, 0.2548]], "relaxed_in": "r²SCAN+rVV10", "starting_structure": "a calculated one, made by putting other elements into a structure from the Materials Project or the Crystallography Open Database and relaxing it with the learned potential PET-OMat"}, "ground_state": {"method": "r²SCAN+rVV10", "program": "dft", "energy_above_hull_meV_per_atom": 0, "magnetic_order": "none"}, "notes_on_the_results": {"notes": ["The bands are r²SCAN's, corrected by a fit to HSE06's own levels at 50 k-points. Near the edges the fit misses a point that is left out of it by about 8 meV, on average.", "The bands have a gap of 1.75 eV, against a gap of 1.33 eV in r²SCAN with spin–orbit coupling.", "Within 0.3 eV of their top, the valence bands have maxima at R (one valley, shared by 2 bands). Valleys with a barrier of under 15 meV between them count as one.", "The undoped values hang on the gap, and the coefficient above all on the assumption that electrons and holes have the same relaxation time. At 900 K they hold only for a perfect crystal, since a real one's defects can outnumber so few carriers. At 900 K the coefficient can be tens of μV/K off, since the sums count no state over 18 kT from the Fermi level. At 300 and 600 K the gap is too wide for the sums to give them.", "The highest power factor is sought among the dopings of 10¹⁷ to 10²¹ per cm³ that give the coefficient the carriers' own sign, and leave the Fermi level within 0.5 eV of the gap. At 300 K its coefficient is under 100 μV/K in size, so the carriers' own conduction of heat would leave a poor thermoelectric.", "The remaining notes are on the crystal's structure and ground state.", "The crystal's relaxation began in space group Cmm2 with 8 atoms in the primitive cell, and ended within 0.03 Å of the higher symmetry of space group P-43m."]}, "run_times": {"this_property": ["r²SCAN single point, 2 runs (8 atoms): 12 s (32 k-points) and 28 s (144 k-points) on 4 vCPUs (AMD EPYC).", "r²SCAN single point with band energies, 3 runs (8 atoms, 32 k-points): from 12 s (bands at 8 k-points) to 36 s (bands at 65 k-points) on 4 vCPUs (AMD EPYC), summing to 82 s.", "r²SCAN+SOC single point with band energies, 6 runs (8 atoms, 32 k-points): from 15 s (bands at 26 k-points) to 25 s (bands at 75 k-points) on 16 vCPUs (AMD EPYC), summing to 1.9 min.", "r²SCAN+SOC single point with band energies (8 atoms, 32 k-points, bands at 8 k-points): 52 s on 4 vCPUs (Intel Xeon).", "Gaussian-process model of a hybrid's correction to the bands, 4 runs: 2 to 3 s each on 4 vCPUs (Intel Xeon), summing to 9 s.", "HSE06+SOC single point with band energies, 4 runs (8 atoms, 3×3×3 k-mesh, light settings): from 1.7 min (bands at 9 k-points) to 5.2 min (bands at 12 k-points) on 16 vCPUs, summing to 11 min.", "BoltzTraP2, band interpolation and Boltzmann transport (8 atoms, 18 bands, 247 irreducible k-points): 4 s on 4 vCPUs (Intel Xeon).", "BoltzTraP2, band interpolation and search for valleys (8 atoms, 18 bands, 247 irreducible k-points): 2 s on 4 vCPUs (Intel Xeon).", "Together these used 3.6 vCPU-hours."]}}